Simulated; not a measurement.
{"formula": "Mg2FeO4", "space_group": "Cmmm", "property": "relaxed structure and formation energy", "method": {"name": "r²SCAN+U (U = 2.5 eV on Fe)", "program": "dft", "known_error": "On oxides and halides with a U in our tests, it missed measured formation enthalpies by 0.03 eV per atom and volumes by 1% on average. Its competing phases and elements may have used any of our builds. Put on one zero, their energies agreed within 0.13 meV per atom in nine of ten, but about one magnetic run in fifty ended in another state."}, "notes": ["A learned potential took the relaxation's first steps, and DFT finished it. No distortion of lower symmetry was looked for, except any that an order of spins or orbitals brings, so the crystal may be unstable against one.", "The hull is built from a list of measured and predicted phases of these elements, in the same method. Most of those were relaxed by a learned potential and then loosely by DFT, which in a few left the potential's cell as it was.", "The energies of the metals with a U, and of O₂, F₂ and Cl₂, each have a shift that is fitted to measured formation enthalpies.", "A label such as O1 counts that element's sites, in the structure's order.", "The formation energy is relative to hcp Mg, Fe's fitted energy and O₂'s fitted energy.", "Its gap is called direct or indirect in the zone of the magnetic cell, which is twice as large as the crystal's primitive cell and folds its bands.", "In our tests on oxides, the gap in r²SCAN with a U missed measured ones by 0.5 eV on average, and was about as often too wide as too narrow.", "r²SCAN+U can choose the wrong magnetic order, or give one to a crystal that really has none."], "caution": "Some of these results are doubtful; see the notes after them.", "structure": {"cell": {"a": 5.966, "b": 8.188, "c": 2.919}, "sites": [["Mg", "4e", 0.25, 0.25, 0], ["Fe", "2c", 0.5, 0, 0.5], ["O", "4g", 0.2914, 0, 0], ["O", "4j", 0, 0.2725, 0.5]], "relaxed_in": "r²SCAN+U (U = 2.5 eV on Fe)", "before_relaxation": {"source": "a calculated one from the Alexandria database", "space_group": "Cmmm", "cell": {"a": 6.042, "b": 8.3, "c": 2.966}, "sites": [["Mg", "4e", 0.25, 0.25, 0], ["Fe", "2c", 0.5, 0, 0.5], ["O", "4g", 0.2903, 0, 0], ["O", "4j", 0, 0.2718, 0.5]]}}, "values": {"formation_energy_eV_per_atom": -2.297, "energy_above_hull_meV_per_atom": 65, "band_gap_eV": 1.83, "gap_is_direct": true, "least_direct_gap_eV": 1.83, "density_g_per_cm3": 3.92, "volume_Å3_per_atom": 10.18, "magnetic_order": "antiferromagnetic", "kind_of_order_is_decided_in_this_method": true, "net_moment_μB_per_formula_unit": 0.0, "dimensions_of_bonding": 3, "is_polar": false, "nearest_neighbours_Å": {"Fe–O": 1.86, "Mg–O": 2.06}, "neighbours": {"Mg": "6 O (2 at 2.06 and 4 at 2.09 Å) [MgO₆ octahedron, angles 80 to 100°]", "Fe": "6 O (2 at 1.86 and 4 at 1.92 Å) [FeO₆ octahedron, angles 81 to 99°]", "O1": "2 Fe at 1.92 Å and 2 Mg at 2.06 Å", "O2": "1 Fe at 1.86 Å and 4 Mg at 2.09 Å"}, "shortest_distances_of_other_pairs_Å": {"Mg–Mg": 2.92, "Fe–Fe": 2.92, "Mg–Fe": 2.92}, "lowest_mixture_of_other_formulas": [{"formula": "MgFe2O4", "space_group": "P4_122", "share_of_atoms": 0.5, "formation_energy_eV_per_atom": -2.111, "structure_is_from": "the Materials Project"}, {"formula": "MgO", "space_group": "Fm-3m", "share_of_atoms": 0.429, "formation_energy_eV_per_atom": -3.047, "structure_is_from": "the Materials Project"}, {"formula": "O2", "share_of_atoms": 0.071}], "energy_above_that_mixture_meV_per_atom": 65}, "notes_on_the_results": {"notes": ["Through its 6 O, Mg shares edges with 4 Mg and 4 Fe, and corners with 6 Mg (Mg–O–Mg 166 to 170°). Through its 6 O, Fe shares edges with 8 Mg and 2 Fe.", "Learned potentials relaxed some other structures of this formula and put them higher, and DFT didn't calculate them. The nearest is in space group Fd-3m, and is estimated to lie about 90 meV per atom higher.", "The relaxed crystal is itself among the listed phases, one from Alexandria.", "Occupations of the d shells' natural orbitals, out of 1 for each spin, with U = 2.5 eV on Fe: Fe, majority 1.00 × 2, 0.99, 0.58, 0.53 and minority 0.97, 0.43, 0.31, 0.13, 0.12.", "The electrons with a U may settle in several states, and this is the lowest that a search found in this cell."]}, "run_times": {"relaxation_and_ground_state": ["The learned potential PET-OMat, first guess at the structure, which DFT may not use (7 atoms): 7 s on 4 vCPUs (Intel Xeon).", "r²SCAN+U single point, 34 runs: from 3 s (7 atoms, 105 k-points, light settings) to 18 s (7 atoms, 600 k-points, spin-polarised) on 4 vCPUs (AMD EPYC), summing to 6.5 min.", "r²SCAN+U single point, 2 runs (spin-polarised): 10 s (14 atoms, 300 k-points) and 12 s (7 atoms, 1,152 k-points) on 16 vCPUs (AMD EPYC).", "r²SCAN+U search for the lowest filling of the orbitals, 4 runs (spin-polarised, light settings): from 6 s to 43 s (both of those: 7 atoms, 45 k-points) on 4 vCPUs (AMD EPYC), summing to 91 s.", "r²SCAN+U relaxation, 3 runs (spin-polarised): from 8 s (14 atoms, 60 k-points, 5 steps) to 15 s (7 atoms, 504 k-points, 6 steps) on 16 vCPUs (AMD EPYC), summing to 37 s.", "r²SCAN+U relaxation (7 atoms, 120 k-points, spin-polarised, 6 steps): 20 s on 4 vCPUs (AMD EPYC).", "r²SCAN+U single point with band energies, 3 runs (14 atoms, 300 k-points, spin-polarised): from 11 s (bands at 32 k-points) to 15 s (bands at 77 k-points) on 16 vCPUs (AMD EPYC), summing to 37 s.", "Together these used 59 vCPU-minutes."]}}